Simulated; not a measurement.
{"formula": "Ca2Ir5B4", "space_group": "Fmmm", "property": "surface energy and work function", "of": {"face": "(1 1 1)", "termination": "half a plane of Ir, with Ca at 0.62 Å beneath it as cut"}, "method": {"name": "r²SCAN on a slab", "program": "dft", "known_error": "In our r²SCAN tests, work functions were 0.2 eV too low on average and up to 0.7 (37 faces of 16 crystals), and five elements' mean surface energies within 21% of measurement; compounds' are untested."}, "notes": ["The surface stress is rough: in our test on one face of a metal, it went from 0.8 to 1.9 N/m with the mesh and the thickness.", "The cut leaves half of one plane on each side, and a face that ends in a whole plane can have very different values.", "The cut breaks 23.2 Ca–Ir (3.07 to 3.23 Å), 11.6 Ca–B (3.16 Å), 11.6 Ir–B (2.11 to 2.21 Å), 11.6 Ir–Ir (2.75 to 2.82 Å) and 2.9 Ca–Ca (3.16 Å) bonds per nm², for the two new faces together.", "The slab is bare and stoichiometric. A learned potential (PET-OMat) chose its cut and starting positions, from which r²SCAN relaxed it. A reconstruction may have been missed, and no other thickness was tried.", "The values leave out spin–orbit coupling."], "structure": {"cell": {"a": 5.499, "b": 9.816, "c": 11.273}, "sites": [["Ca", "8i", 0, 0, 0.3597], ["Ir", "4a", 0, 0, 0], ["Ir", "8e", 0.25, 0.25, 0], ["Ir", "8f", 0.25, 0.25, 0.25], ["B", "16m", 0, 0.1586, 0.1319]], "relaxed_in": "r²SCAN", "starting_structure": "a calculated one, made by putting other elements into a structure from the Materials Project or the Crystallography Open Database and relaxing it with the learned potential PET-OMat", "slab": {"atoms": 66, "thickness_A": 13.2, "surface_cell": {"a": 7.47, "b": 9.28, "gamma": 96.4}}}, "values": {"surface_energy_J_per_m2": 2.13, "work_function_eV": 3.78, "tensile_surface_stress_averaged_over_directions_N_per_m": 1.4, "outer_atoms_move_out_from_slab_middle_A": {"Ir": -0.17}}, "ground_state": {"method": "r²SCAN", "program": "dft", "energy_above_hull_meV_per_atom": 10, "magnetic_order": "none"}, "notes_on_the_results": {"notes": ["Another cut of this face gives 2.16 J/m², as the mean of its two sides."]}, "run_times": {"this_property": ["The learned potential PET-OMat, first guess at the structure, which DFT may not use (11 atoms): 17 s on 4 vCPUs (Intel Xeon).", "The learned potential PET-OMat, screening and relaxations of candidate slabs, 3 runs (at most 112 atoms): from 74 s (1 face) to 7.4 min (13 faces) on 16 vCPUs (AMD EPYC), summing to 10 min.", "r²SCAN relaxation in a fixed cell, 6 runs (cell with vacuum): from 23 s (22 atoms, 49 k-points, 4 steps) to 2.0 min (33 atoms, 42 k-points, 8 steps) on 16 vCPUs, summing to 6.7 min.", "r²SCAN single point, 12 runs: from 13 s (11 atoms, 1,400 k-points) to 3.1 min (33 atoms, 90 k-points, cell with vacuum) on 16 vCPUs, summing to 12 min.", "Together these used 7.7 vCPU-hours.", "These runs were for 6 cuts of its faces together."]}}